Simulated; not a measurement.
{"what": "The least recoil energy that knocks F off a surface, as in sputtering and in the ion step of plasma atomic layer etching", "surface": "Si(100)-(2×1), with one OH and one H on each dimer, and every OH on the same side of the row, then modified (OH replaced by F: 2 in the cell, or 1.7 per nm²)", "kick": "It's given to the F atom, along the outward normal.", "series": "Other records change the material, its ending, the modifier, its coverage, the kicked atoms or the angle.", "method": "Born–Oppenheimer molecular dynamics in plane-wave PAW DFT, with r²SCAN in VASP, a cutoff of 400 eV and no dipole correction. It has a shifted 2×2 mesh, Gaussian smearing of 0.08 eV, whose free energy it follows, and the PAW files F, H, O and Si.", "search": "The kicked atoms are given one common velocity, and the rest start still, at 0 K. Velocity Verlet moves them on VASP's forces, with no thermostat and a time step that keeps each move under about 0.1 Å. As bonds stretch, the electrons are solved again from spin-polarised starts, and a lower state is taken. A trial near the threshold then goes back to about where that state became the lower. The energy that it still gains is added to the outward motion of the kicked atoms and their ligands. A trial ends once the leading atom has turned back, or has come clear, with whatever it carries, by 2.5 Å more than the covalent radii's sum and at least 4 Å, or by 0.8 Å less once it's over the whole slab and pulled by under 0.2 eV/Å. One that does neither in 1.6 ps or 700 steps, or that nears the slab's next image, counts as not leaving. One that is clear counts as leaving if it has energy to spare. That is its kinetic energy along the normal, less the binding that remains and the numerical drift of the total energy, of which a hot molecule, or one with atoms that weren't kicked, is charged only its rise's share. The binding comes from the slab and the fragment calculated apart, each neutral and as it stands. Kicks are tried until one that takes it off and one that doesn't lie within 6%. That assumes that a stronger kick never does less, which can fail where the atom runs into others or can take them with it. Where that seemed likely, a weaker kick was tried too.", "limits": "This is one site and one direction, and counts only the first flight. What leaves is taken to be neutral, and the electrons stay in their lowest state that was found. Their total spin is free to change, which a real flight may be too quick for, and would then cost more. There are no vibrations, which would spread the threshold, and no spin–orbit coupling, which would lower it for a heavy open-shell atom. It isn't the ion energy at which sputtering begins, since an ion passes on only part of its energy, and that has to be turned outwards.", "check_against_measurements": "Three thresholds in r²SCAN were checked against electron-beam damage. A threshold's largest part is the energy to free an atom, which was checked by 24 elements' cohesive energies, without zero-point or spin–orbit terms. In r²SCAN those are a mean of 0.36 eV (6%) off, and the differences between elements 0.51 eV (25%), of which 94% have the right sign. The three thresholds meet the marks that were set beforehand, but those differences miss theirs, of 20%, so a comparison between elemental solids is rough. Its bonds to other elements weren't checked.", "slab": "F₂H₂₂O₂Si₅₆, over 118 Å². The slab was cut from the bulk crystal, with 7 atomic layers and an H-capped back. The lowest 2 layers and their H are held. The best arrangements from annealing with the learned potential PET-MAD-S were at most 0.01 eV lower in DFT. The modified layer is the lowest, in r²SCAN+rVV10 in our DFT code, of those that learned potentials proposed after 4,451 trial structures. A plasma leaves a layer that is less ordered, and often thicker. Its lattice is r²SCAN+rVV10's, from our DFT code. Its free atoms were relaxed in r²SCAN in VASP, to a largest force of 0.04 eV/Å.", "threshold_in_r²SCAN": {"eV": 6.72, "between_eV": [6.519, 6.878], "found": "where the spare energy vanishes, by interpolation", "the_F_leaves_just_above_it_as": "F", "ratio_to_the_frozen_removal_energy": 1.16}, "the_kicked_atoms": {"about": "In r²SCAN, before the kick. Bonds are judged by distance, up to 1.25 times the covalent radii's sum, but none is counted between a compound's cations, and only one for an H on a non-metal. Bader's charges scatter by about 0.1 e between like atoms, and divide a bond between the host's own atoms unreliably.", "kicked_mass_Da": 19.0, "depth_of_the_F_under_the_highest_atom_Å": 0.66, "bonds_to_the_rest_Å": {"F–Si": [1.62]}, "Bader_charges_e": {"the_kicked_F": -0.86, "mean_of_the_atoms_that_hold_it": {"Si": 0.75}}, "the_slab's_gap_on_these_k_points_eV": 1.57}, "frozen_removal_energy": {"about": "The energy to take the kicked atoms far away with every atom frozen, theirs and the slab's, as single points on the r²SCAN structure. The slab and the free atoms are each neutral, and each the lowest that a few starting spins led to. The other methods start from r²SCAN's electronic states, and only rVV10 has long-range dispersion. Nothing relaxes, so it's more than a desorption energy.", "eV": {"r²SCAN": 5.79, "r²SCAN+rVV10": 5.83, "PBEsol": 6.16, "RPBE": 5.57, "HSE06": 5.69}, "the_methods": "agree that it costs energy", "spread_eV": 0.58, "spread_%_of_r²SCAN's": 10.1, "moments_in_r²SCAN_μB": {"free F": 1, "the slab that is left": 1.0}}, "trials_in_r²SCAN": [{"kick_eV": 6.519, "outcome": "F comes clear, but would fall back", "after_fs": 87, "steps_calculated": 60, "highest_rise_Å": 3.4, "kinetic_energy_along_the_normal_eV": 0.51, "binding_that_remains_eV": 0.69, "spare_eV": -0.22, "gained_by_changes_of_spin_state_eV": 0.03, "drift_of_the_total_energy_%_of_the_kick": 0.6}, {"kick_eV": 6.878, "outcome": "F leaves", "after_fs": 70, "steps_calculated": 49, "highest_rise_Å": 3.28, "kinetic_energy_along_the_normal_eV": 0.99, "binding_that_remains_eV": 0.76, "spare_eV": 0.17, "gained_by_changes_of_spin_state_eV": 0.04, "drift_of_the_total_energy_%_of_the_kick": 1.0}, {"kick_eV": 8.41, "outcome": "F leaves", "after_fs": 48, "steps_calculated": 36, "highest_rise_Å": 3.12, "kinetic_energy_along_the_normal_eV": 2.78, "binding_that_remains_eV": 0.71, "spare_eV": 2.0, "gained_by_changes_of_spin_state_eV": 0.04, "drift_of_the_total_energy_%_of_the_kick": 0.9}], "the_slowest_flight_that_left": {"about": "In r²SCAN, after the kick of 6.878 eV. The rise, the kinetic energy and the pull are along the normal, for the centre of mass of the kicked atoms with any ligands that hung on them, less any that have broken away. Their moment is that within the PAW spheres, which hold only part of it.", "columns": ["fs", "rise_Å", "kinetic_energy_eV", "the_cell's_potential_energy_eV", "pull_back_eV_per_Å", "moment_μB"], "rows": [[6.72, 0.53, 5.32, 1.54, 3.78, 0.0], [14.71, 1.06, 3.54, 3.14, 2.87, 0.0], [23.7, 1.55, 2.36, 4.2, 2.01, 0.0], [34.2, 2.02, 1.67, 4.92, 1.12, 0.4], [47.7, 2.53, 1.25, 5.4, 0.55, 0.47], [62.7, 3.04, 1.05, 5.49, 0.21, 0.5]], "hardest_pull_eV_per_Å": 3.84, "at_a_rise_of_Å": 0.45, "as_F_comes_clear": {"angle_from_the_normal_deg": 20, "kinetic_energy_of_its_sideways_motion_eV": 0.13, "kinetic_energy_of_the_slab_eV": 0.31, "largest_move_of_an_atom_of_the_slab_Å": 0.62}}, "least_energy_of_a_particle_that_could_give_the_kick": {"about": "By the kinematics of one elastic head-on collision, from the r²SCAN threshold. They hold only for one direct hit from behind the atom, as by an electron that has crossed a thin foil, and aren't thresholds for a plasma's ions.", "an_ion_eV": {"He": 11.7, "Ne": 6.73, "Ar": 7.69, "Kr": 11.2, "Xe": 15.2}, "an_electron_keV": 55.2}, "tests_of_the_method": {"The frozen removal energy in r²SCAN on a Γ-centred 3×3 mesh": {"eV": 5.79, "difference_eV": 0.0, "difference_%": 0.0}}, "structure": {"about": "In Å, with atoms counted from 0.", "cell": [[10.872, 0.0, 0.0], [0.0, 10.872, 0.0], [0.0, 0.0, 25.1]], "symbols": ["Si", "Si", "Si", "Si", "Si", "Si", "Si", "Si", "Si", "Si", "Si", "Si", "Si", "Si", "Si", "Si", "H", "H", "H", "H", "H", "H", "H", "H", "H", "H", "H", "H", "H", "H", "H", "H", "Si", "Si", "Si", "Si", "Si", "Si", "Si", "Si", "Si", "Si", "Si", "Si", "Si", "Si", "Si", "Si", "Si", "Si", "Si", "Si", "Si", "Si", "Si", "Si", "Si", "Si", "Si", "Si", "Si", "Si", "Si", "Si", "Si", "Si", "Si", "Si", "Si", "Si", "Si", "Si", "O", "O", "F", "H", "H", "H", "H", "H", "F", "H"], "positions": [[5.436, 5.436, 2.928], [8.154, 8.154, 2.928], [5.436, 0.0, 2.928], [8.154, 2.718, 2.928], [0.0, 5.436, 2.928], [2.718, 8.154, 2.928], [0.0, 0.0, 2.928], [2.718, 2.718, 2.928], [9.513, 6.795, 4.287], [1.359, 9.513, 4.287], [9.513, 1.359, 4.287], [1.359, 4.077, 4.287], [4.077, 6.795, 4.287], [6.795, 9.513, 4.287], [4.077, 1.359, 4.287], [6.795, 4.077, 4.287], [4.63, 4.63, 2.006], [6.242, 6.242, 2.006], [7.348, 7.348, 2.006], [8.959, 8.959, 2.006], [4.632, 10.068, 2.0], [6.239, 0.804, 2.0], [7.35, 1.914, 2.0], [8.957, 3.522, 2.0], [0.804, 6.239, 2.0], [10.068, 4.632, 2.0], [3.522, 8.957, 2.0], [1.914, 7.35, 2.0], [0.806, 0.806, 2.006], [10.066, 10.066, 2.006], [1.912, 1.912, 2.006], [3.524, 3.524, 2.006], [8.177, 5.412, 5.641], [0.015, 8.136, 5.643], [8.132, 0.021, 5.643], [10.853, 2.739, 5.644], [2.694, 5.459, 5.642], [5.415, 8.173, 5.642], [2.741, 10.854, 5.644], [5.458, 2.693, 5.641], [1.351, 6.796, 7.074], [4.08, 9.515, 7.075], [1.365, 1.365, 6.929], [4.076, 4.074, 6.914], [6.8, 6.793, 6.919], [9.507, 9.515, 6.931], [6.796, 1.356, 7.08], [9.515, 4.075, 7.078], [-0.008, 5.442, 8.479], [2.71, 8.16, 8.462], [0.008, 10.873, 8.244], [2.729, 2.725, 8.254], [5.446, 5.417, 8.226], [8.147, 8.15, 8.25], [5.448, 10.86, 8.481], [8.163, 2.709, 8.477], [4.154, 6.73, 9.675], [6.867, 9.433, 9.75], [4.019, 1.416, 9.727], [6.742, 4.143, 9.724], [9.433, 6.866, 9.734], [1.288, 9.58, 9.728], [9.584, 1.277, 9.737], [1.431, 4.029, 9.734], [3.238, 4.973, 10.926], [5.913, 7.642, 10.953], [2.229, 0.492, 10.941], [4.924, 3.236, 10.908], [7.64, 5.942, 10.946], [10.369, 8.653, 10.95], [8.667, 10.356, 10.962], [0.531, 2.202, 10.916], [5.436, 8.084, 12.476], [2.951, 5.544, 12.466], [0.175, 2.622, 12.445], [2.54, 4.949, 13.106], [2.582, 0.141, 12.345], [8.298, 10.74, 12.351], [10.75, 8.276, 12.34], [8.01, 5.562, 12.338], [5.278, 2.866, 12.448], [4.771, 7.526, 12.901]], "held_atoms": [0, 1, 2, 3, 4, 5, 6, 7, 8, 9, 10, 11, 12, 13, 14, 15, 16, 17, 18, 19, 20, 21, 22, 23, 24, 25, 26, 27, 28, 29, 30, 31], "kicked_atoms": [80], "direction_of_the_kick": [0, 0, 1], "moves_of_over_0.2_Å_by_the_end_of_the_trial_at_6.878_eV": {"Si 58": [0.09, 0.07, 0.21], "Si 59": [-0.08, -0.09, 0.21], "Si 64": [0.04, -0.03, 0.2], "Si 67": [0.04, -0.04, 0.34], "H 75": [0.52, 0.16, 0.3], "F 80": [-0.4, 0.41, 3.28]}}, "run_times": ["r²SCAN relaxation in VASP (82 atoms): 435 s on 32 vCPUs (AMD EPYC).", "single point in VASP (r²SCAN), 7 runs (81 to 82 atoms): 75 to 1,558 s each on 32 vCPUs (AMD EPYC, Intel Xeon).", "single points of a free atom or molecule in VASP, in several spin states (r²SCAN) (1 atoms): 45 s on 16 vCPUs (AMD EPYC).", "a leg of a r²SCAN trajectory in VASP, 6 runs (82 atoms): 2,442 to 4,925 s each on 32 vCPUs (AMD EPYC, Intel Xeon).", "single points in VASP (r²SCAN, r²SCAN+rVV10, PBEsol, RPBE), 2 runs (81 to 82 atoms): 253 to 515 s each on 32 vCPUs (AMD EPYC).", "single points of a free atom or molecule in VASP, in several spin states (r²SCAN, r²SCAN+rVV10, PBEsol, RPBE) (1 atoms): 59 s on 16 vCPUs (AMD EPYC).", "r²SCAN single point in VASP, with Bader's charges by critic2 (82 atoms): 90 s on 32 vCPUs (Intel Xeon).", "single points in VASP (r²SCAN, HSE06), 2 runs (81 to 82 atoms): 724 to 1,333 s each on 32 vCPUs (AMD EPYC).", "single points of a free atom or molecule in VASP, in several spin states (r²SCAN, HSE06) (1 atoms): 47 s on 16 vCPUs (AMD EPYC)."]}